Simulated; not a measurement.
{"formula": "AuSn2Se", "space_group": "R-3m", "property": "optical response and colour of a metal", "method": {"name": "r²SCAN+rVV10", "program": "dft", "known_error": "In our tests on 21 metals, its reflectance near 633 nm missed the measured one by 4 percentage points in the median, but by 19 to 28 in copper, TiN and AuAl₂, and in an earlier test by 38 in VN."}, "notes": ["The spectrum is that of independent particles, without local fields or spin–orbit coupling. The free electrons' damping isn't calculated, but taken as 0.1 eV. The transitions between bands are smeared by 0.1 eV, and their lifetimes, which would smooth peaks and dips, are left out.", "A reflectance is a flat surface's at normal incidence, and the colour is that of its mirror reflection in daylight. They and ε are means over polarisations. The film is free-standing and has that mean ε, and the sunlight is AM1.5G. The sphere is far smaller than the wavelength, and a value for a range is a mean over photon energy. The dip is the lowest clear local minimum from 390 to 750 nm, and its place is only rough.", "r²SCAN+rVV10 puts the filled d bands of Au too high, so any transitions from them begin too low, in a true metal by some tenths of an eV.", "The lowest plasmon is taken as the first energy at which ε₁ rises through zero with an ε₂ under 2, or under 5 if that zero is sharp. The strongest peak of energy loss can lie far higher. Over 8 eV ε₁ often grazes zero, so the plasmon can be many eV wide, and another zero could have counted. Its energy hasn't been tested against measurement."], "structure": {"cell": {"a": 3.92, "c": 21.503}, "sites": [["Au", "3a", 0, 0, 0], ["Sn", "6c", 0, 0, 0.2547], ["Se", "3b", 0, 0, 0.5]], "relaxed_in": "r²SCAN+rVV10", "starting_structure": "a calculated one from the Alexandria database"}, "values": {"unscreened_plasma_energy_of_free_electrons_eV": 7.07, "least_unscreened_plasma_energy_over_polarisations_eV": 6.84, "polarisation_of_plasmon_and_onset": "none, as they are those of the mean ε", "lowest_plasmon_eV": 12.76, "interband_onset_eV": null, "reflectance_percent": {"450 nm": 73, "550 nm": 73, "633 nm": 70, "650 nm": 71}, "permittivity_at_633_nm": {"ε1": -15, "ε2": 27}, "dip_in_reflectance": {"wavelength_nm": 610, "reflectance_percent": 70}, "interband_ε2": {"0.5 eV": 52, "0.75 eV": 45, "1 eV": 43, "1.25 eV": 33, "1.5 eV": 33, "2 eV": 26, "3 eV": 11, "5 eV": 3.8}, "plasmonic_quality_−ε1/ε2_at_633_nm": 0.56, "colour_CIELAB": {"L*": 88, "a*": -2, "b*": 0, "C*": 2}, "sunlight_absorbed_by_an_opaque_piece_percent": 26, "daylight_through_a_10_nm_film_percent": 15, "width_of_hyperbolic_range_eV": 0.0, "absorption_of_a_small_sphere_in_water_um2_per_um3": {"400 to 700 nm": 11, "700 to 1350 nm": 3.3}, "mean_interband_ε2_from_800_to_2500_nm": 41}, "ground_state": {"method": "r²SCAN+rVV10", "program": "dft", "energy_above_hull_meV_per_atom": 69, "magnetic_order": "none"}, "notes_on_the_results": {"notes": ["The free electrons' plasma energy is 7.07 eV (6.8 across c and 7.5 along c). With the transitions between bands, the lowest plasmon lies at 12.76 eV, where the mean ε₁ rises through zero and ε₂, with the free electrons' part, is 1.2.", "The mean ε₂ of the transitions between bands is already over 1 at 0.3 eV, the lowest energy that is looked at, so no onset is given. A clear window, in which it stays under 1 just above the plasmon, is looked for only where the plasmon lies under 5 eV.", "The absorption of a small sphere of it in water has no strong, clear peak between 0.5 and 5 eV, but rises to 140 μm² per μm³ by 5 eV. The sphere's plasmon needs ε₁ near −3.5 and a small ε₂."]}, "run_times": {"this_property": ["r²SCAN+rVV10 single point with independent-particle optics (4 atoms, 722 k-points, 361-point k-mesh for the optics, 61 bands, k·p interpolation between the k-points): 35 s on 4 vCPUs (AMD EPYC)."]}}